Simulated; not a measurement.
{"formula": "MgAg3Sn2", "space_group": "Cmcm", "property": "optical response and colour of a metal", "method": {"name": "r²SCAN", "program": "dft", "known_error": "In our tests on 21 metals, its reflectance near 633 nm missed the measured one by 4 percentage points in the median, but by 19 to 28 in copper, TiN and AuAl₂, and in an earlier test by 38 in VN."}, "notes": ["The spectrum is that of independent particles, without local fields or spin–orbit coupling. The free electrons' damping isn't calculated, but taken as 0.1 eV. The transitions between bands are smeared by 0.1 eV, and their lifetimes, which would smooth peaks and dips, are left out.", "A reflectance is a flat surface's at normal incidence, and the colour is that of its mirror reflection in daylight. They and ε are means over polarisations. The film is free-standing and has that mean ε, and the sunlight is AM1.5G. The sphere is far smaller than the wavelength, and a value for a range is a mean over photon energy.", "r²SCAN puts the filled d bands of Ag too high, so any transitions from them begin too low, in a true metal by some tenths of an eV.", "The lowest plasmon is taken as the first energy at which ε₁ rises through zero with an ε₂ under 2, or under 5 if that zero is sharp. The strongest peak of energy loss can lie far higher. Over 8 eV ε₁ often grazes zero, so the plasmon can be many eV wide, and another zero could have counted. Its energy hasn't been tested against measurement.", "The remaining notes are on the crystal's structure and ground state.", "r²SCAN puts grey tin, the reference for Sn, about 0.1 eV per atom too far below white tin, the metal (against the real difference in Mehl et al., arXiv:2010.07168). So a metal's formation energy can be about 0.1 eV too high for each Sn atom, as our fit to measured intermetallics also finds, with a wide scatter. That changes its energy above the hull only where elemental Sn is a competing phase."], "values": {"unscreened_plasma_energy_of_free_electrons_eV": 5.48, "least_unscreened_plasma_energy_over_polarisations_eV": 5.03, "polarisation_of_plasmon_and_onset": "along a", "lowest_plasmon_eV": 10.6, "interband_onset_eV": null, "reflectance_percent": {"450 nm": 72, "550 nm": 75, "633 nm": 76, "650 nm": 76}, "permittivity_at_633_nm": {"ε1": -21, "ε2": 22}, "interband_ε2": {"0.5 eV": 121, "0.75 eV": 85, "1 eV": 56, "1.25 eV": 44, "1.5 eV": 33, "2 eV": 20, "3 eV": 8.5, "5 eV": 3.2}, "plasmonic_quality_−ε1/ε2_at_633_nm": 0.98, "colour_CIELAB": {"L*": 89, "a*": -1, "b*": 2, "C*": 2}, "sunlight_absorbed_by_an_opaque_piece_percent": 24, "daylight_through_a_10_nm_film_percent": 19, "width_of_hyperbolic_range_eV": 0.0, "absorption_of_a_small_sphere_in_water_um2_per_um3": {"400 to 700 nm": 12, "700 to 1350 nm": 2.7}, "mean_interband_ε2_from_800_to_2500_nm": 65}, "structure": {"cell": {"a": 10.259, "b": 8.819, "c": 5.639}, "sites": [["Mg", "4c", 0, 0.2798, 0.25], ["Ag", "4a", 0, 0, 0], ["Ag", "8e", 0.3449, 0, 0], ["Sn", "8g", 0.1662, 0.7876, 0.25]], "relaxed_in": "r²SCAN", "starting_structure": "a calculated one from the Alexandria database"}, "ground_state": {"method": "r²SCAN", "program": "dft", "energy_above_hull_meV_per_atom": 118, "magnetic_order": "none"}, "notes_on_the_results": {"notes": ["The free electrons' plasma energy is 5.48 eV (5.8 along a, 5.0 along b and 5.6 along c). The plasmon is given for light polarised along a, where the crystal conducts best. With the transitions between bands, the lowest plasmon lies at 10.60 eV, where that polarisation's ε₁ rises through zero and ε₂, with the free electrons' part, is 1.1.", "For light polarised along a, the ε₂ of the transitions between bands is already over 1 at 0.3 eV, the lowest energy that is looked at, so no onset is given. A clear window, in which it stays under 1 just above the plasmon, is looked for only where the plasmon lies under 5 eV.", "At 633 nm, depending on the polarisation, it reflects 78% along a, 74% along b and 77% along c, a contrast of 4 points.", "The absorption of a small sphere of it in water has no strong, clear peak between 0.5 and 5 eV, but rises to 174 μm² per μm³ by 5 eV. The sphere's plasmon needs ε₁ near −3.5 and a small ε₂."]}, "run_times": {"this_property": ["r²SCAN single point with independent-particle optics (12 atoms, 250 k-points, 171 bands, k·p interpolation between the k-points): 4.2 min on 4 vCPUs (Intel Xeon)."]}}